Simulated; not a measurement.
{"formula": "Ba2CaBi2", "space_group": "Cmc2_1", "property": "infrared spectrum", "method": {"name": "r²SCAN+rVV10, from the harmonic vibrations at Γ and the Born charges, with the response to a field in r²SCAN", "program": "dft", "known_error": "In our tests of r²SCAN on 200 measured infrared and Raman lines of 41 crystals, half of the frequencies were within 1.6% and nine in ten within 7%, soft ones worst, but no intensity was compared with a measurement."}, "notes": ["By symmetry, the optical modes are 5A2, seen in Raman spectra alone; and 9A1 + 4B1 + 9B2, seen in both Raman and infrared spectra.", "Only a few kinds of bond are examined in naming a mode's motion, so it may also stretch others.", "The lines are at their harmonic, transverse frequencies. Stability away from Γ wasn't calculated. Intensities are areas, averaged over directions and for a mole of the formula as it's written. A relative one has the largest as 100, and is null where symmetry forbids the line. Brackets give the direction of the field that is absorbed. Only the main shares of the kinetic energy are given.", "The values leave out spin–orbit coupling.", "The remaining notes are on the crystal's structure and ground state.", "Without spin–orbit coupling, the gap in r²SCAN+rVV10 of a compound of Pb, Bi or Po can be far wider than the real one, as it is in PbTe and Bi₂Te₃.", "With spin–orbit coupling a gap in r²SCAN+rVV10 is usually too narrow, so it needn't be nearer the real one than the gap without."], "values": {"infrared_active_lines": 22, "strongest_line_cm-1": 85, "its_intensity_km_per_mol": 161, "total_intensity_km_per_mol": 691, "highest_polar_longitudinal_frequency_cm-1": 203, "lines": [{"frequency_cm-1": 38, "symmetry": "A1 (∥ c)", "relative_intensity": 2, "raman_active": true, "kinetic_energy": "Bi 73%, Ba 25%"}, {"frequency_cm-1": 46, "symmetry": "B2 (∥ b)", "relative_intensity": 0, "raman_active": true, "kinetic_energy": "Bi 70%, Ba 28%"}, {"frequency_cm-1": 47, "symmetry": "A2", "relative_intensity": null, "raman_active": true, "kinetic_energy": "Bi 58%, Ba 38%"}, {"frequency_cm-1": 50, "symmetry": "B1 (∥ a)", "relative_intensity": 6, "raman_active": true, "kinetic_energy": "Bi 53%, Ba 46%"}, {"frequency_cm-1": 53, "symmetry": "A1 (∥ c)", "relative_intensity": 4, "raman_active": true, "kinetic_energy": "Bi 72%, Ba 26%"}, {"frequency_cm-1": 56, "symmetry": "A1 (∥ c)", "relative_intensity": 8, "raman_active": true, "kinetic_energy": "Ba 82%, Bi 16%"}, {"frequency_cm-1": 60, "symmetry": "A2", "relative_intensity": null, "raman_active": true, "kinetic_energy": "Bi 96%"}, {"frequency_cm-1": 62, "symmetry": "B2 (∥ b)", "relative_intensity": 10, "raman_active": true, "kinetic_energy": "Ba 64%, Bi 34%"}, {"frequency_cm-1": 66, "symmetry": "B2 (∥ b)", "relative_intensity": 7, "raman_active": true, "kinetic_energy": "Bi 89%"}, {"frequency_cm-1": 67, "symmetry": "A2", "relative_intensity": null, "raman_active": true, "kinetic_energy": "Ba 87%"}, {"frequency_cm-1": 70, "symmetry": "A1 (∥ c)", "relative_intensity": 1, "raman_active": true, "kinetic_energy": "Bi 84%"}, {"frequency_cm-1": 72, "symmetry": "B1 (∥ a)", "relative_intensity": 0, "raman_active": true, "kinetic_energy": "Ba 51%, Bi 45%"}, {"frequency_cm-1": 72, "symmetry": "A2", "relative_intensity": null, "raman_active": true, "kinetic_energy": "Ba 73%, Bi 26%"}, {"frequency_cm-1": 78, "symmetry": "B2 (∥ b)", "relative_intensity": 2, "raman_active": true, "kinetic_energy": "Bi 66%, Ba 31%"}, {"frequency_cm-1": 78, "symmetry": "A1 (∥ c)", "relative_intensity": 0, "raman_active": true, "kinetic_energy": "Ba 72%, Bi 26%"}, {"frequency_cm-1": 85, "symmetry": "B1 (∥ a)", "relative_intensity": 100, "raman_active": true, "kinetic_energy": "Ba 64%, Bi 36%"}, {"frequency_cm-1": 86, "symmetry": "A1 (∥ c)", "relative_intensity": 25, "raman_active": true, "kinetic_energy": "Ba 79%, Bi 21%"}, {"frequency_cm-1": 86, "symmetry": "B2 (∥ b)", "relative_intensity": 53, "raman_active": true, "kinetic_energy": "Ba 63%, Bi 37%"}, {"frequency_cm-1": 88, "symmetry": "A1 (∥ c)", "relative_intensity": 53, "raman_active": true, "kinetic_energy": "Ba 61%, Bi 36%"}, {"frequency_cm-1": 92, "symmetry": "B2 (∥ b)", "relative_intensity": 27, "raman_active": true, "kinetic_energy": "Ba 62%, Bi 31%"}, {"frequency_cm-1": 96, "symmetry": "B2 (∥ b)", "relative_intensity": 0, "raman_active": true, "kinetic_energy": "Ba 89%"}, {"frequency_cm-1": 146, "symmetry": "A1 (∥ c)", "relative_intensity": 32, "raman_active": true, "kinetic_energy": "Ca 88%", "motion": "stretches Ca–Bi"}, {"frequency_cm-1": 154, "symmetry": "B2 (∥ b)", "relative_intensity": 4, "raman_active": true, "kinetic_energy": "Ca 82%, Ba 15%", "motion": "stretches Ca–Bi"}, {"frequency_cm-1": 180, "symmetry": "B2 (∥ b)", "relative_intensity": 29, "raman_active": true, "kinetic_energy": "Ca 93%", "motion": "stretches Ca–Bi"}, {"frequency_cm-1": 182, "symmetry": "A1 (∥ c)", "relative_intensity": 12, "raman_active": true, "kinetic_energy": "Ca 91%", "motion": "stretches Ca–Bi"}, {"frequency_cm-1": 196, "symmetry": "A2", "relative_intensity": null, "raman_active": true, "kinetic_energy": "Ca 91%", "motion": "stretches Ca–Bi"}, {"frequency_cm-1": 196, "symmetry": "B1 (∥ a)", "relative_intensity": 51, "raman_active": true, "kinetic_energy": "Ca 90%", "motion": "stretches Ca–Bi"}]}, "structure": {"cell": {"a": 5.169, "b": 19.292, "c": 8.694}, "sites": [["Ba", "4a", 0, 0.0361, 0], ["Ba", "4a", 0, 0.2018, 0.3338], ["Ca", "4a", 0, 0.404, 0.1521], ["Bi", "4a", 0, 0.1762, 0.7428], ["Bi", "4a", 0, 0.438, 0.7903]], "relaxed_in": "r²SCAN+rVV10", "starting_structure": "a calculated one from the Alexandria database"}, "ground_state": {"method": "r²SCAN+rVV10", "program": "dft", "energy_above_hull_meV_per_atom": 1, "magnetic_order": "none"}, "notes_on_the_results": {"notes": ["The Born charges, as means over directions and each element's atoms, are 2.32 for Ba, 1.58 for Ca and −3.10 for Bi. A line's dipole needn't follow from the mean Born charges, since their principal values run from 1.63 to 2.99 for Ba."]}, "run_times": {"this_property": ["r²SCAN+rVV10 finite-difference Γ-point phonons with their ground state (10 atoms, 48 k-points): 84 s on 16 vCPUs (AMD EPYC).", "r²SCAN DFPT permittivity and Born charges with their ground state (10 atoms, 48 k-points, 324-point k-mesh for the density and further k-points of its own for the field's response): 1.9 min on 16 vCPUs (AMD EPYC).", "Together these used 53 vCPU-minutes."]}}